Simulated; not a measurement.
{"formula": "Ca2Pt3ZnGa4", "space_group": "P-4m2", "property": "optical response and colour of a metal", "method": {"name": "r²SCAN", "program": "dft", "known_error": "In our tests on 21 metals, its reflectance near 633 nm missed the measured one by 4 percentage points in the median, but by 19 to 28 in copper, TiN and AuAl₂, and in an earlier test by 38 in VN."}, "notes": ["The spectrum is that of independent particles, without local fields or spin–orbit coupling. The free electrons' damping isn't calculated, but taken as 0.1 eV. The transitions between bands are smeared by 0.1 eV, and their lifetimes, which would smooth peaks and dips, are left out.", "A reflectance is a flat surface's at normal incidence, and the colour is that of its mirror reflection in daylight. They and ε are means over polarisations. The film is free-standing and has that mean ε, and the sunlight is AM1.5G. The sphere is far smaller than the wavelength, and a value for a range is a mean over photon energy.", "The lowest plasmon is taken as the first energy at which ε₁ rises through zero with an ε₂ under 2, or under 5 if that zero is sharp. The strongest peak of energy loss can lie far higher. Over 8 eV ε₁ often grazes zero, so the plasmon can be many eV wide, and another zero could have counted. Its energy hasn't been tested against measurement."], "structure": {"cell": {"a": 4.174, "c": 10.751}, "sites": [["Ca", "2g", 0, 0.5, 0.2509], ["Pt", "1a", 0, 0, 0], ["Pt", "2g", 0, 0.5, 0.634], ["Zn", "1b", 0.5, 0.5, 0], ["Ga", "1c", 0.5, 0.5, 0.5], ["Ga", "1d", 0, 0, 0.5], ["Ga", "2g", 0, 0.5, 0.8654]], "relaxed_in": "r²SCAN", "starting_structure": "a calculated one from the Alexandria database"}, "values": {"unscreened_plasma_energy_of_free_electrons_eV": 5.12, "least_unscreened_plasma_energy_over_polarisations_eV": 3.43, "polarisation_of_plasmon_and_onset": "across c", "lowest_plasmon_eV": 13.7, "interband_onset_eV": null, "reflectance_percent": {"450 nm": 56, "550 nm": 67, "633 nm": 71, "650 nm": 72}, "permittivity_at_633_nm": {"ε1": -14, "ε2": 13}, "interband_ε2": {"0.5 eV": 88, "0.75 eV": 52, "1 eV": 42, "1.25 eV": 32, "1.5 eV": 21, "2 eV": 12, "3 eV": 6.2, "5 eV": 6.8}, "plasmonic_quality_−ε1/ε2_at_633_nm": 1.0, "colour_CIELAB": {"L*": 86, "a*": -1, "b*": 9, "C*": 9}, "sunlight_absorbed_by_an_opaque_piece_percent": 29, "daylight_through_a_10_nm_film_percent": 34, "width_of_hyperbolic_range_eV": 0.0, "absorption_of_a_small_sphere_in_water_um2_per_um3": {"400 to 700 nm": 28, "700 to 1350 nm": 3.9}, "mean_interband_ε2_from_800_to_2500_nm": 44}, "ground_state": {"method": "r²SCAN", "program": "dft", "energy_above_hull_meV_per_atom": 25, "magnetic_order": "none"}, "notes_on_the_results": {"notes": ["The free electrons' plasma energy is 5.12 eV (5.8 across c and 3.4 along c). The plasmon is given for light polarised across c, where the crystal conducts best. That polarisation's ε₁ first rises through zero at 4.31 eV, but with an ε₂ of 5.0 that is too damped to count as a plasmon. The lowest zero that is sharp, or has little loss, is the plasmon at 13.70 eV.", "For light polarised across c, the ε₂ of the transitions between bands is already over 1 at 0.3 eV, the lowest energy that is looked at, so no onset is given. A clear window, in which it stays under 1 just above the plasmon, is looked for only where the plasmon lies under 5 eV.", "At 633 nm, depending on the polarisation, it reflects 68% across c and 77% along c, a contrast of 9 points.", "The absorption of a small sphere of it in water has no strong, clear peak between 0.5 and 5 eV, but rises to 65 μm² per μm³ by 5 eV. The sphere's plasmon needs ε₁ near −3.5 and a small ε₂.", "From 3.30 eV to 4.20 eV, ε₁ is negative for one polarisation and positive for another, and that is the widest of several such stretches. But to count as hyperbolic it has to be larger in size than ε₂ in both, and no such range is 0.05 eV wide. Within that stretch it comes nearest at 3.60 eV, where ε is −1.7 + 6.0i across c and 1.5 + 6.7i along c."]}, "run_times": {"this_property": ["r²SCAN single point with independent-particle optics (10 atoms, 324 k-points, 162-point k-mesh for the optics, 154 bands, k·p interpolation between the k-points): 2.1 min on 4 vCPUs (AMD EPYC)."]}}